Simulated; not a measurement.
{"title": "A matched pair for the selective deposition of Ru: Ru(C₆H₆)(chd), with BuSH as the inhibitor, on Cu(111) and on SiOCH", "precursor": "Ru(C₆H₆)(chd) [(benzene)(1,3-cyclohexadiene)ruthenium]", "inhibitor": "BuSH [butanethiol]", "co-reactant": "H₂ [hydrogen]", "series": ["Selective deposition: each precursor, after BuSH [butanethiol], on two surfaces. The first is bare Cu(111), and the second is methylated amorphous SiO₂ (a model of SiOCH), with 2.8 Si–CH₃ and 1.4 OH per nm²", "Selective deposition: Ru(C₆H₆)(chd) [(benzene)(1,3-cyclohexadiene)ruthenium], after each inhibitor, on two surfaces. The first is bare Cu(111), and the second is methylated amorphous SiO₂ (a model of SiOCH), with 2.8 Si–CH₃ and 1.4 OH per nm²"], "method": "Plane-wave PAW DFT, on periodic slabs. Learned potentials quenched any glass and proposed the poses and paths, and r²SCAN+rVV10 refined the lowest, so it gives the structures, bond lengths and charges. The other functionals' energies are single points on those structures, with hybrids only where the slab has a gap. A lower pose or path may exist, and only a few sorts of first reaction were searched. On a layer those were up to three sorts at what is left of the surface, and one attack on the inhibitor.", "known_errors": "Such calculations failed our test of whether they predict a measured selectivity. A kinetic rule, which we fixed beforehand, turned their energies into a call of growth on one surface, on the other, or with no selectivity. It was right for 22 of 50 published cases (44%), where always saying “no selectivity” is right for 25. Of the 25 selective cases it got 6 and had 3 backwards, and it called 9 of the other 25 selective. Where all the functionals agreed it was right for 19 of 38. On 24 further cases it got 11, as does that same guess. This tests the slabs, the energies and that rule together, and says nothing of any one energy's accuracy. The simpler comparisons of rates that are given here weren't tested themselves, and neither they nor the methods' agreement should be read as a forecast of whether or where a film grows. Each surface is one small, ideal patch, which is taken to stay as it is. A rate is that of the most reactive site that was found, however scarce, so a face with few such sites can seem as reactive as one with many. Steps, grain boundaries, dirt, later reactions, the precursor's decomposition in the gas and the growth of nuclei are left out, so a ratio of first steps' rates isn't a film's selectivity. This method's transition states missed our check against measurements: r²SCAN+rVV10 put 18 of 19, mostly of small molecules on silicon and metals, lower against the gas than experiments do, and was off by 0.38 eV on average (76% of their mean size, or 3.7 decades in a rate at 250 °C), and rev-vdW-DF2 by 0.30 eV (59%). A second check judged r²SCAN+rVV10's mean errors by pass marks that we fixed beforehand. Its measurements are mostly of small molecules, and its desorptions mostly of weakly bound ones, near 200 K. The 55 free-energy barriers to desorption from metals were 22% off, mostly too high, which passes, but is no better than guessing one value for all (rev-vdW-DF2 was 30% off, mostly too low, and misses). Without Au and Ag r²SCAN+rVV10's error is 32%, which would miss. The 31 on bare oxides and graphite were 18% off, which passes (rev-vdW-DF2 was 29% off, and misses). The 20 prefactors of desorption were 1.5 decades off, mostly too high, which only just passes, but is no better than guessing one value for all. The 16 free-energy barriers to a first reaction on metals were 26% off, mostly too low, which misses (rev-vdW-DF2 was 26% off, mostly too low, and misses). The 14 free-energy barriers to a layer's decomposition on metals were 51% off, mostly too high, which misses, and is no better than guessing one value for all (rev-vdW-DF2 was 50% off, and misses). The worst was four times too high, in a perfect layer that left its fragments no free site, and 3 more layers gave no value. The 10 chances that a precursor reacts at a collision were 4.2 decades off, too high in 8, which misses, and is no better than guessing one value for all (rev-vdW-DF2 was 4.0 decades off, too high in 8, and misses). About half of those references are our estimates from the dose that saturates a face, whereas the calculation is for its best site. The 12 chances that H₂ or CH₄ reacts at a collision with a metal were 1.6 decades off, too high in 12, which passes (rev-vdW-DF2 was 1.0 decades off, too high in 10, and passes). The 43 full layers' densities were 27% off, which misses. On metals the outcome was right for 42 of 43 molecules that react on heating, and 18 of 27 that leave whole, which misses. Another 5 of its slowest cases hadn't ended. No rate was checked for a precursor of Mo, Ru or Hf, on a native oxide, or for any precursor on a layer. The SiOCH slab may not be in its lowest form. ", "definitions": "Energies are electronic ones, in eV, with no zero-point term. A binding energy, a top and a reaction energy count from the surface and the molecule apart, and are negative where they lie lower. A reaction's top is its highest saddle, or what stands in for one, and its products may lie higher still. Its barrier is that top above the whole molecule's bound state, as it's given. No barrier was searched between that state and the gas or a path's start, so the desorption barrier is taken as the binding's size. A reaction's values are those of the site where its path was followed, and its product may lie lower at another. A table of the fastest reaction's rates takes each method's own fastest at each temperature. But on a layer each reaction's way in from the gas was followed too, and gives the top where it's the harder step. A layer's loss counts from the intact layer, with any co-reactant apart. It's that of one of the better-held molecules, so a weaker one may go sooner, and the last ones later. A method that has no value for it is given r²SCAN+rVV10's in the fates. Those and the uptakes are a freshly dosed layer's, before any co-reactant. A star marks what is bound to the surface, and ·H a molecule or ligand that has taken up a hydrogen.", "rates": {"about": "Rates are by transition-state theory, from each named method's energies on r²SCAN+rVV10's structures, with a value for each temperature. The spread is the range of the methods' logarithms. rev-vdW-DF2 and optB88-vdW are close kin, so their agreement shows little. Gases are ideal, with their translation, rigid rotation, symmetry number and spin. Calculated vibrations are r²SCAN+rVV10's harmonic ones, of the whole molecule and of the surface's light atoms that it engages. A small imaginary one counts as real, and any under 50 cm⁻¹ is raised to that. Estimated vibrations come from a rule of ours, which turns a gas's rigid motions into soft vibrations and is fitted to calculated ones, so their prefactors are only typical ones. On 919 calculated states, most of them outside that fit, it misses the free energy's thermal part by 12% on average (about 13-fold in a rate at 280 °C), and by far more with bulky ligands, so it's shifted to match a like calculated state where there is one. For a bulky precursor that is bonded or reacting on an insulator's layer, that shift instead comes from fits of ours to how tightly its structure is held, made on about 4,000 calculated states. With each face left out in turn, they miss those states' thermal part by 5% on average (about threefold in a rate at 250 °C). They're less sure in the most crowded states, and at a top that is no saddle. On a conductor's layer the same fits are used, and are less sure, since they were made on insulators. They're corrected there by half of their mean miss on the clean face, for that precursor or else for others. Every site is taken to cover 0.2 nm², to match the calculated one, to ignore its neighbours and to trap each molecule that strikes it while it's empty. Desorption follows from that by detailed balance. “At once” marks a constant over kT/h, about 10¹³ s⁻¹, where this theory fails and no spread is given. A reaction's rate is how fast an unreacted site is converted for good, if that were its only reaction. A product can fall back until its by-product leaves, or until a further step uses it up, which is assumed to take a second. Only the time that a site spends unreacted is counted, so a rate can exceed that step's. A layer's group that leaves as a molecule counts as lost only once it's in the gas. An H atom that splits off an arriving molecule on a metal is assumed not to return. The rate includes the wait for a molecule, so it can't exceed the collisions, and methods that all reach that limit may still differ on the barrier. Tunnelling, other conformers and a weakly bound molecule's free gliding are left out, so the spread isn't the whole error. These are single steps on an ideal face, and not rates of growth.", "celsius": [150, 250, 350], "pressures_Pa": {"precursor": 10, "inhibitor": 100, "co-reactant": 100}}, "surfaces": {"Cu(111)": {"is": "bare Cu(111)", "work_function_eV": {"r²SCAN+rVV10": 4.93}}, "SiOCH": {"is": "methylated amorphous SiO₂ (a model of SiOCH), with 2.8 Si–CH₃ and 1.4 OH per nm²", "note": "This is one patch of 1.5 nm² of one glass, whose sites differ from each other and from other patches'. It has strained small rings, and hollows about 5 Å deep. Its methyls are all on top, where a real low-k film also has them inside, and often pores.", "slab's_band_edges_from_the_vacuum_eV": {"r²SCAN+rVV10": {"highest_filled": -7.73, "lowest_empty": -1.43}, "HSE06-D3(BJ)": {"highest_filled": -8.57, "lowest_empty": -1.24}}}}, "precursor_on_the_clean_surfaces": {"Cu(111)": {"cell": "0.88 nm², 64 atoms before the gas, 4×4 k-points and 510 eV", "whole_molecule": {"shortest_distances_Å": {"its C to the face's Cu": 2.81}, "bader_charge_of_the_bound_molecule_e": 0.05, "binding_energy_eV": {"r²SCAN+rVV10": -0.95, "rev-vdW-DF2": -0.67, "optB88-vdW": -0.81, "spread": "0.28 eV (29%)"}, "vibrations": "calculated", "desorption": {"log10_prefactor_per_second_at_250_C": 17.0, "log10_rate_constant_per_second": {"r²SCAN+rVV10": [6.9, 8.8, 10.1], "rev-vdW-DF2": [10.2, 11.5, 12.4], "optB88-vdW": [8.6, 10.2, 11.3], "spread": [3.3, 2.7, 2.3]}}}, "fastest_reaction_by_r²SCAN+rVV10_at_250_C": {"equation": "Ru(C₆H₆)(chd) → C₁₂H₁₃Ru* + H*, by C–H scission", "doubts": ["Some of these results are doubtful; see the notes after them."], "sort": "scission of one of its C–H bonds", "lengths_at_its_top_Å": {"C–H, parting": 1.78}, "bader_charge_of_the_gas's_atoms_at_its_end_e": -0.6, "reaction_energy_eV": {"r²SCAN+rVV10": -1.02, "rev-vdW-DF2": -0.47, "optB88-vdW": -0.52, "spread": "0.55 eV (54%)"}, "vibrations": "calculated", "log10_prefactor_per_second_at_250_C": 12.6, "notes_on_the_results": {"doubts": ["By r²SCAN+rVV10 at 250 °C its H could return within a second, so its rate holds only if that H is carried off.", "Its reaction energy is that of a lower form of the product, to which no way was calculated."]}}, "other_reactions": [{"equation": "Ru(C₆H₆)(chd) → Ru(chd)* + C₆H₆*", "no_result": "DFT followed it, but its top, its product or its rate was unsound, so its values are left out. As calculated it wasn't clearly faster than those that are given, though it might be."}]}}, "inhibitor_on_the_clean_surfaces": {"Cu(111)": {"cell": "0.88 nm², 64 atoms before the gas, 4×4 k-points and 510 eV", "whole_molecule": {"shortest_distances_Å": {"its S to the face's Cu": 2.34}, "bader_charge_of_the_bound_molecule_e": 0.05, "binding_energy_eV": {"r²SCAN+rVV10": -1.14, "rev-vdW-DF2": -0.9, "optB88-vdW": -1.0, "spread": "0.24 eV (21%)"}, "vibrations": "calculated", "desorption": {"log10_prefactor_per_second_at_250_C": 17.3, "log10_rate_constant_per_second": {"r²SCAN+rVV10": [4.6, 7.0, 8.7], "rev-vdW-DF2": [7.4, 9.3, 10.6], "optB88-vdW": [6.3, 8.4, 9.9], "spread": [2.8, 2.3, 1.9]}}}, "fastest_reaction_by_r²SCAN+rVV10_at_250_C": {"equation": "BuSH → SBu* + H*, by S–H scission", "doubts": ["Some of these results are doubtful; see the notes after them."], "sort": "scission of its S–H bond", "lengths_at_its_top_Å": {"S–H, parting": 1.67}, "bader_charge_of_the_gas's_atoms_at_its_end_e": -0.68, "reaction_energy_eV": {"r²SCAN+rVV10": -1.89, "rev-vdW-DF2": -1.42, "optB88-vdW": -1.44, "spread": "0.47 eV (25%)"}, "vibrations": "calculated", "log10_prefactor_per_second_at_250_C": 13.1, "notes_on_the_results": {"doubts": ["Its reaction energy is that of a lower form of the product, to which no way was calculated."]}}, "other_reactions": [{"equation": "BuSH → SH* + C₄H₉*", "doubts": ["Some of these results are doubtful; see the notes after them."], "r²SCAN+rVV10": {"reaction_energy_eV": -1.34}, "notes_on_the_results": {"doubts": ["At 250 °C its product mostly falls back.", "Its reaction energy is that of a lower form of the product, to which no way was calculated."]}}]}, "SiOCH": {"cell": "1.45 nm², 109 atoms before the gas, 1×1 k-points and 540 eV", "whole_molecule": {"shortest_distances_Å": {"its S to the face's H": 2.22, "its H to the face's O": 2.27}, "bader_charge_of_the_bound_molecule_e": 0.06, "binding_energy_eV": {"r²SCAN+rVV10": -0.76, "rev-vdW-DF2": -0.75, "optB88-vdW": -0.96, "HSE06-D3(BJ)": -0.87, "ωB97M-V": -0.77, "spread": "0.21 eV (28%)"}, "vibrations": "calculated", "desorption": {"log10_prefactor_per_second_at_250_C": 16.9, "log10_rate_constant_per_second": {"r²SCAN+rVV10": [9.3, 10.8, 11.7], "rev-vdW-DF2": [9.4, 10.8, 11.8], "optB88-vdW": [6.8, 8.8, 10.1], "HSE06-D3(BJ)": [7.9, 9.6, 10.8], "ωB97M-V": [9.1, 10.6, 11.6], "spread": [2.6, 2.0, 1.7]}}}, "fastest_reaction_by_r²SCAN+rVV10_at_250_C": {"equation": "OH* + BuSH → SBu* + H₂O", "sort": "condensation of its S–H with the face's O–H group", "lengths_at_its_top_Å": {"S–H, parting": 1.76, "Si–O, parting": 1.8, "H–O, forming": 1.11, "Si–S, forming": 2.4}, "reaction_energy_with_the_by_product_in_the_gas_eV": {"r²SCAN+rVV10": 0.29, "rev-vdW-DF2": 0.25, "optB88-vdW": 0.14, "HSE06-D3(BJ)": 0.13, "ωB97M-V": 0.24, "spread": "0.16 eV (55%)"}, "desorption_barrier_of_the_by_product_eV": {"r²SCAN+rVV10": 0.32, "rev-vdW-DF2": 0.26, "optB88-vdW": 0.31, "HSE06-D3(BJ)": 0.26, "ωB97M-V": 0.28, "spread": "0.06 eV (19%)"}, "vibrations": "calculated and estimated", "log10_prefactor_per_second_at_250_C": 11.5}, "other_reactions": [{"equation": "BuSH → SBu* + H*, by S–H scission, opening one of the face's Si–O bonds", "r²SCAN+rVV10": {"reaction_energy_eV": -0.4}, "notes_on_the_results": {"doubts": ["At 250 °C its product mostly falls back."]}}]}}, "inhibitor_layers": {"Cu(111)": {"form": "a layer of C₄H₉S from BuSH, held by S–Cu bonds (BuSH → C₄H₉S* + ½ H₂)", "molecules_in_the_cell": 9, "molecules_per_nm2": 6.1, "height_Å": 7.9, "bonds_to_the_face": {"S–Cu": {"for_each_molecule": 3.0, "mean_Å": 2.31}}, "share_of_the_face_hidden_from_above": 0.97, "widest_opening_from_above_Å": 0.4, "widest_opening_with_one_missing_Å": 2.2, "energy_of_adding_the_first_eV": {"r²SCAN+rVV10": -1.59, "rev-vdW-DF2": -1.2, "optB88-vdW": -1.23, "spread": "0.39 eV (25%)"}, "loss_by_heat": {"equation": "C₄H₉S* → C₄H₉* + S*", "doubts": ["Some of these results are doubtful; see the notes after them."], "reaction_energy_eV": {"r²SCAN+rVV10": 1.39, "rev-vdW-DF2": 1.29, "optB88-vdW": 1.25, "spread": "0.14 eV (10%)"}, "vibrations": "calculated and estimated", "log10_rate_of_crossing_its_top_per_molecule_per_second": {"r²SCAN+rVV10": [-5.1, -1.6, 0.7], "rev-vdW-DF2": [-3.7, -0.5, 1.7], "optB88-vdW": [-3.4, -0.3, 1.9], "spread": [1.7, 1.3, 1.2]}, "notes_on_the_results": {"doubts": ["By r²SCAN+rVV10 at 250 °C its product mostly falls back, so its rate of crossing is an upper limit on its decomposing by this path.", "In C₄H₉S* → C₄H₉* + S* nothing was followed to the gas. Its products lie where the path ended, which may be far above their lowest places. So the molecule may decompose nearly as fast as it crosses that top."]}}, "loss_by_H₂": {"equation": "C₄H₉S* + H₂ → BuSH + H*", "reaction_energy_with_the_by_product_in_the_gas_eV": {"r²SCAN+rVV10": 1.69, "rev-vdW-DF2": 1.47, "optB88-vdW": 1.7, "spread": "0.23 eV (14%)"}, "the_same_with_the_product_settled_to_a_lower_form_which_the_rates_do_not_use_eV": {"r²SCAN+rVV10": 1.4, "rev-vdW-DF2": 1.22, "optB88-vdW": 1.45, "spread": "0.23 eV (16%)"}, "vibrations": "calculated", "notes_on_the_results": {"doubts": ["This is of H₂'s binding. No bound state of the whole molecule was found."]}}}, "SiOCH": {"no_layer": "No layer was built, since by r²SCAN+rVV10 the whole molecule leaves within a second even at 100 °C, and no reaction that was found would leave a lasting product within an hour at 1 kPa and up to 400 °C."}}, "precursor_on_a_full_layer": {"Cu(111)": {"note": "These take the layer as given, though r²SCAN+rVV10 doesn't show it to stay at 350 °C.", "cell": "1.48 nm², with 234 atoms in the slab and its layer, 2×2 k-points and a cutoff of 510 eV", "not_searched": ["The clean face's reaction Ru(C₆H₆)(chd) → Ru(chd)* + C₆H₆* wasn't searched here."], "whole_molecule": {"shortest_distances_Å": {"its H to an inhibitor's H": 2.26}, "height_of_its_Ru_above_the_undisturbed_layer's_highest_heavy_atom_Å": 4.0, "bader_charge_of_the_bound_molecule_e": 0.01, "binding_energy_eV": {"r²SCAN+rVV10": -0.38, "rev-vdW-DF2": -0.35, "optB88-vdW": -0.54, "spread": "0.19 eV (50%)"}, "vibrations": "estimated", "desorption": {"log10_rate_constant_per_second": {"r²SCAN+rVV10": ["at once", "at once", "at once"], "rev-vdW-DF2": ["at once", "at once", "at once"], "optB88-vdW": [12.9, "at once", "at once"]}}}}}, "precursor_on_a_layer_with_one_molecule_missing": {"Cu(111)": {"note": "These take the layer as given, though r²SCAN+rVV10 doesn't show it to stay at 350 °C.", "cell": "1.48 nm², with 220 atoms in the slab and its layer, 2×2 k-points and a cutoff of 510 eV", "not_searched": ["The clean face's reaction Ru(C₆H₆)(chd) → Ru(chd)* + C₆H₆* wasn't searched here."], "whole_molecule": {"shortest_distances_Å": {"its H to an inhibitor's H": 2.16}, "height_of_its_Ru_above_the_undisturbed_layer's_highest_heavy_atom_Å": 2.5, "bader_charge_of_the_bound_molecule_e": 0.02, "binding_energy_eV": {"r²SCAN+rVV10": -0.61, "rev-vdW-DF2": -0.51, "optB88-vdW": -0.77, "spread": "0.26 eV (43%)"}, "vibrations": "estimated", "desorption": {"log10_rate_constant_per_second": {"r²SCAN+rVV10": [11.9, "at once", "at once"], "rev-vdW-DF2": ["at once", "at once", "at once"], "optB88-vdW": [10.0, 11.6, 12.6]}}}, "fastest_reaction_by_r²SCAN+rVV10_at_250_C": {"equation": "Ru(C₆H₆)(chd) → C₁₂H₁₃Ru* + H*, by C–H scission", "doubts": ["Some of these results are doubtful; see the notes after them."], "sort": "scission of one of its C–H bonds", "lengths_at_its_top_Å": {"C–H, parting": 1.91}, "reaction_energy_eV": {"r²SCAN+rVV10": 1.63, "rev-vdW-DF2": 2.1, "optB88-vdW": 1.78, "spread": "0.47 eV (29%)"}, "vibrations": "estimated", "log10_prefactor_per_second_at_250_C": 10.7, "notes_on_the_results": {"doubts": ["By r²SCAN+rVV10 at 250 °C its H could return within a second, so its rate holds only if that H is carried off."]}}}}, "comparison": {"about": "These are calculated steps on ideal slabs, and no forecast of whether or where a film grows, even where the methods agree. A rule that we built on such steps called 22 of 50 published cases of selective deposition rightly (44%), where always saying “no selectivity” gets 25. What follows comes from the same states as the rates above. The precursor's uptake is how often an empty site gains it for at least a second. Where the bound molecule stays that long, every collision is assumed to count, less any that a calculated saddle before that state turns back. Otherwise it's the collisions times the chance of its likeliest reaction that leaves its central atom there. It has a range where a product can fall back or carry that atom off, or where the whole molecule, if it ignored its neighbours, would fill most sites but leaves within a second, as the further step that uses that state up takes a second or no time. Where r²SCAN+rVV10 has a by-product leave within that second, its calculated exit is the further step, and gives no range. By our own criterion the inhibitor stays where a lone molecule takes the layer's form within 100 s at 100 Pa, and then can't return to the gas within a second. A form that loses an H to a metal, or an acidic one to a bare metallic nitride's N or a metal's adsorbed O (whose hop to the metal is assumed), stays instead unless it's over 0.2 eV uphill in free energy, with that H adsorbed or gone as H₂ at 0.1 Pa, and always where we lack the H's energy. The layer is then taken to be complete, unless heat removes one of its molecules, or takes one over the top of a scission on a metal (other than a β hydrogen's), within a second, which may only thin it, and the precursor then has no rate. Nor has it where a form that wouldn't last crosses such a top, or loses one of two fragments other than H, sooner than it returns to the gas. Otherwise, where no form stays the surface is taken to be clean, though a few molecules may still break there, and where only another form does, whose layer wasn't calculated, the precursor has no rate. A layer is full by our own cut-off on what a further molecule gains, and a missing molecule's site is as it was before the inhibitor came. Further bonds, cross-links and reactions of a molecule's leftover ligands are left out, and only a few sorts of loss were searched. A form that has given off a by-product is assumed not to return, though on a hydroxylated oxide it might, by taking a neighbouring OH's proton.", "the_inhibitor's_fate": {"Cu(111)": {"r²SCAN+rVV10": ["stays", "stays", "may decompose"], "rev-vdW-DF2": ["stays", "stays", "may decompose"], "optB88-vdW": ["stays", "stays", "thins or decomposes"]}, "SiOCH": {"r²SCAN+rVV10": ["reacts too slowly to stay", "reacts too slowly to stay", "reacts too slowly to stay"], "rev-vdW-DF2": ["reacts too slowly to stay", "reacts too slowly to stay", "reacts too slowly to stay"], "optB88-vdW": ["reacts too slowly to stay", "reacts too slowly to stay", "reacts too slowly to stay"], "HSE06-D3(BJ)": ["reacts too slowly to stay", "reacts too slowly to stay", "reacts too slowly to stay"], "ωB97M-V": ["reacts too slowly to stay", "reacts too slowly to stay", "reacts too slowly to stay"]}}, "log10_of_the_precursor's_uptake_on_Cu(111)_over_that_on_SiOCH": {"without the inhibitor": {"r²SCAN+rVV10": ["6.9 to 9.3", "5.9 to 10.4", "5.3 to 11.2"], "rev-vdW-DF2": ["4.1 to 7.5", "3.7 to 8.9", "3.4 to 9.9"], "optB88-vdW": ["1.2 to 4.0", "1.3 to 6.1", "1.5 to 7.6"], "spread": [5.7, 4.6, 3.8]}}, "at_250_C": {"the inhibitor": "By r²SCAN+rVV10, on Cu(111) the inhibitor stays, and on SiOCH it reacts too slowly to stay. On Cu(111) heat breaks up a better-held molecule of the layer in very roughly 10^2 s (C₄H₉S* → C₄H₉* + S*, +1.4 eV), though its fragments lie so high, where its path ended, that they would nearly always rejoin. What that leaves can differ from the calculated gap.", "without the inhibitor": "By r²SCAN+rVV10, on Cu(111) the precursor is taken up by reacting (Ru(C₆H₆)(chd) → C₁₂H₁₃Ru* + H*, by C–H scission), at about 10^1 s⁻¹. On Cu(111) that holds only if the H that it loses doesn't return. On SiOCH the precursor is taken up by reacting (O–H* + Ru(C₆H₆)(chd) → O–Ru(C₆H₆)(chd·H)*), at about 10^-10 s⁻¹, or at about 10^-5 s⁻¹ if that product, which can fall back, is used up at once. On SiOCH that reaction may have an easier way than the one that is given, so the rate may be too low. Its calculated uptake is at least tenfold faster on Cu(111) by all 3 methods."}}, "run_times": {"about": "Measured hours of all the calculations that this pair draws on, most of which other records share. A card is a GPU.", "programs": ["dft", "dft", "PET-MAD-S 1.6.0", "dft-python", "simple-dftd3 1.7"], "r²SCAN+rVV10": {"core_hours": 2706.38, "card_hours": 0.06}, "rev-vdW-DF2": {"core_hours": 180.1}, "optB88-vdW": {"core_hours": 169.98}, "HSE06-D3(BJ)": {"core_hours": 2.7, "card_hours": 0.11}, "ωB97M-V": {"core_hours": 8.9, "card_hours": 0.24}, "searches, and other runs": {"core_hours": 896.0, "card_hours": 0.27}}}